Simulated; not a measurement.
{"formula": "TlYGa2I6", "space_group": "R3", "property": "electric field gradients and quadrupole couplings", "method": {"name": "r²SCAN+rVV10", "program": "dft", "known_error": "In our tests on 74 crystals, 83 quadrupole couplings of various elements lay typically 10% from the measured ones, and within 25% four times in five, though small ones can be far off."}, "notes": ["The gradients are for atoms at rest. Vzz is the tensor's principal value of largest size. A coupling is the size of eQVzz/h, for the isotope's tabulated quadrupole moment Q (Stone, IAEA, INDC(NDS)-0833, 2021). A site's number counts its element's sites in the structure's order.", "Spin–orbit coupling is left out, which can move the gradients at and beside Tl and I. In our tests it moved some heavy elements' by next to nothing, and Bi's in Bi₂Se₃ by over half.", "We haven't compared a gradient at Tl with measurement, so the known error doesn't cover it.", "The remaining notes are on the crystal's structure and ground state.", "The gap of a halide in r²SCAN+rVV10 is typically 25 to 35% too narrow, by our tests.", "With spin–orbit coupling a gap in r²SCAN+rVV10 is usually too narrow, so it needn't be nearer the real one than the gap without."], "values": {"sites": {"Tl": {"Vzz_1e21_V_per_m2": 1.22, "asymmetry": 0.0}, "Y": {"Vzz_1e21_V_per_m2": -0.163, "asymmetry": 0.0}, "Ga1": {"Vzz_1e21_V_per_m2": -0.27, "asymmetry": 0.0, "isotope": "69Ga", "quadrupole_coupling_size_MHz": 1.13, "highest_NQR_line_MHz": 0.566}, "Ga2": {"Vzz_1e21_V_per_m2": 0.105, "asymmetry": 0.0, "isotope": "69Ga", "quadrupole_coupling_size_MHz": 0.434, "highest_NQR_line_MHz": 0.217}, "I1": {"Vzz_1e21_V_per_m2": -15.8, "asymmetry": 0.73, "Vzz_axis": "at 86° to its shortest bond (to Y)", "isotope": "127I", "quadrupole_coupling_size_MHz": 263, "highest_NQR_line_MHz": 72.7}, "I2": {"Vzz_1e21_V_per_m2": -15.8, "asymmetry": 0.13, "Vzz_axis": "at 77° to its shortest bond (to Y)", "isotope": "127I", "quadrupole_coupling_size_MHz": 263, "highest_NQR_line_MHz": 78.7}}}, "structure": {"cell": {"a": 8.009, "c": 22.197}, "sites": [["Tl", "3a", 0, 0, 0], ["Y", "3a", 0, 0, 0.4927], ["Ga", "3a", 0, 0, 0.3094], ["Ga", "3a", 0, 0, 0.8201], ["I", "9b", 0.0003, 0.3139, 0.5673], ["I", "9b", 0.03, 0.7138, 0.4086]], "relaxed_in": "r²SCAN+rVV10", "starting_structure": "a calculated one from the Alexandria database"}, "ground_state": {"method": "r²SCAN+rVV10", "program": "dft", "energy_above_hull_meV_per_atom": 103, "magnetic_order": "none"}, "notes_on_the_results": {"notes": ["By Löwdin's projections, I1's p orbital along the axis of Vzz holds 1.84 electrons, and the two across it 1.71 each on average; I2's p orbital along the axis of Vzz holds 1.83 electrons, and the two across it 1.70 each on average. These counts move charge from anions to cations, so they compare only between sites with like neighbours, and to about 0.03 electron. In our tests an imbalance of under 0.2 electron followed the gradient poorly."]}, "run_times": {"this_property": ["r²SCAN+rVV10 single point with electric field gradients (10 atoms, 100 k-points): 38 s on 4 vCPUs (AMD EPYC).", "r²SCAN+rVV10 single point (10 atoms, 100 k-points): 55 s on 4 vCPUs (Intel Xeon).", "Together these used 6.2 vCPU-minutes."]}}